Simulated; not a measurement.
{"formula": "RbPdAsS4", "space_group": "I4/mcm", "property": "spin–orbit splittings at the band edges", "method": {"name": "r²SCAN with spin–orbit coupling", "program": "dft", "known_error": "In our tests on 11 semiconductors with no atom heavier than tellurium, r²SCAN's split-off energies were typically 5% under the measured ones (in Carrier and Wei, arXiv:cond-mat/0403409), while its gaps are usually too narrow, and its spin splittings have had only one test against measurement (Sakano et al., arXiv:1205.3005)."}, "notes": ["The bands, and so the gap, were made self-consistent with spin–orbit coupling, with no atom moved.", "The crystal has an inversion, which with time reversal keeps every level twofold, so no band's spins are split.", "Coordinates of k are in the reciprocal axes of the conventional cell.", "The remaining notes are on the crystal's structure and ground state.", "The gap in r²SCAN+rVV10 is typically 20 to 30% too narrow, by our tests."], "structure": {"cell": {"a": 8.017, "c": 12.627}, "sites": [["Rb", "4a", 0, 0, 0.25], ["Pd", "4d", 0, 0.5, 0], ["As", "4b", 0, 0.5, 0.25], ["S", "16l", 0.1426, 0.6426, 0.134]], "relaxed_in": "r²SCAN+rVV10", "starting_structure": "a calculated one from the Open Quantum Materials Database"}, "values": {"r²SCAN_gap_without_the_coupling_eV": 1.63, "r²SCAN_gap_with_the_coupling_eV": 1.63, "valence_top_at": "zone-boundary point k = (0, 0, 1)", "conduction_bottom_at": "zone-boundary point k = (0.5, 0.5, 0)", "valence_spin_splitting_meV": 0, "valence_spin_splitting_coefficient_α_eV_Å": 0, "conduction_spin_splitting_meV": 0, "conduction_spin_splitting_coefficient_α_eV_Å": 0}, "ground_state": {"method": "r²SCAN+rVV10", "program": "dft", "energy_above_hull_meV_per_atom": 29, "magnetic_order": "none"}, "notes_on_the_results": {"notes": ["Without the coupling, the valence edge at the zone-boundary point k = (0, 0, 1) has three levels within 227 meV. With it, the second pair of levels there lies 213 meV lower than the first, and the third 233 meV lower. The closest fit to one threefold level has a split-off energy of 28 meV. That doesn't count as a value, since unrelated levels can fit so small an energy by chance.", "Without the coupling, the conduction edge isn't a threefold level that lies clear of the other bands, so it gets no split-off energy."]}, "run_times": {"this_property": ["r²SCAN single point, 2 runs (14 atoms): 8 s (3×3×3 k-mesh) and 17 s (5×5×5 k-mesh) on 4 vCPUs (Intel Xeon).", "r²SCAN single point with band energies, 3 runs (14 atoms, 3×3×3 k-mesh): from 20 s (bands at 6 k-points) to 43 s (bands at 21 k-points) on 4 vCPUs (Intel Xeon), summing to 86 s.", "r²SCAN+SOC single point with band energies (14 atoms, 3×3×3 k-mesh, with a search for the band edges over many further k-points): 20 s on 16 vCPUs (Intel Xeon).", "Together these used 13 vCPU-minutes."]}}